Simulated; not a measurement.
{"formula": "AuAsOS", "space_group": "P2_1", "property": "spin–orbit splittings at the band edges", "method": {"name": "r²SCAN with spin–orbit coupling", "program": "dft", "known_error": "In our tests on 11 semiconductors with no atom heavier than tellurium, r²SCAN's split-off energies were typically 5% under the measured ones (in Carrier and Wei, arXiv:cond-mat/0403409), while its gaps are usually too narrow, and its spin splittings have had only one test against measurement (Sakano et al., arXiv:1205.3005)."}, "notes": ["The bands, and so the gap, were made self-consistent with spin–orbit coupling, with no atom moved.", "Coordinates of k are in the reciprocal axes of the conventional cell.", "The remaining notes are on the crystal's structure and ground state.", "In our tests on compounds of Rh, Ir, Pd, Pt or Au with oxygen or a halogen, the gap in r²SCAN was typically 30 to 50% narrower than HSE06's, which may itself be too wide.", "With spin–orbit coupling a gap in r²SCAN is usually too narrow, so it needn't be nearer the real one than the gap without."], "caution": "The crystal's structure or ground state is in some doubt; see the notes after the results.", "structure": {"cell": {"a": 6.607, "b": 4.559, "c": 12.325, "beta": 98.16}, "sites": [["Au", "2a", 0.0544, 0, 0.1866], ["Au", "2a", 0.3406, 0.2102, -0.0003], ["As", "2a", 0.0335, 0.7502, 0.5926], ["As", "2a", 0.452, 0.3899, 0.7046], ["O", "2a", 0.0804, -0.077, 0.466], ["O", "2a", 0.2971, 0.6286, 0.6151], ["S", "2a", 0.2229, 0.2003, 0.8141], ["S", "2a", 0.3598, 0.2465, 0.1874]], "relaxed_in": "r²SCAN", "starting_structure": "a calculated one from the Open Quantum Materials Database"}, "values": {"r²SCAN_gap_without_the_coupling_eV": 2.29, "r²SCAN_gap_with_the_coupling_eV": 2.15, "valence_top_at": "near k = (0, 0, 0.33)", "conduction_bottom_at": "near k = (0.11, 0, −0.35)", "valence_spin_splitting_meV": 8, "valence_spin_splitting_coefficient_α_eV_Å": 0.09, "conduction_spin_splitting_meV": 51}, "ground_state": {"method": "r²SCAN", "program": "dft", "energy_above_hull_meV_per_atom": 65, "magnetic_order": "none"}, "notes_on_the_results": {"notes": ["Without the coupling, neither edge is a threefold level that lies clear of the other bands, so no split-off energy is given.", "Spins at the valence edge: the band's two branches lie 7.6 meV apart. The edge lies 0.086 Å⁻¹ from the zone-boundary point k = (0, 0, 0.5), where time reversal makes them meet, and 1.9 meV higher than the band there. Near that point they part by 2αk, with a linear coefficient α of 0.09 eV Å roughly along [2 0 −1] and next to nothing across it. The spins keep mostly to one axis, along [1 0 −1]. Their component along it makes up 100% of their squared length, with each direction of k weighted by its splitting squared. Rashba's pattern makes up 6% of the spins' squared length, with the same weights.", "Spins at the conduction edge: the band's two branches lie 51 meV apart. The edge lies 0.142 Å⁻¹ from the zone-boundary point k = (0, 0, 0.5), where time reversal makes them meet, and 48 meV lower than the band there. The mean of the two branches is lower at the edge too, and without the coupling the edge already lies 0.15 Å⁻¹ from that point. So it has been moved by something besides the splitting, and no linear coefficient describes it. Close to that point the band's branches part by 2αk, with α of 0.30 eV Å along [2 0 1], 0.20 along [0 1 0], and next to nothing at right angles to both, which doesn't count as the edge's.", "The remaining notes are on the crystal's structure and ground state.", "The crystal's relaxation moved far from the starting structure."]}, "run_times": {"this_property": ["r²SCAN+SOC single point with band energies (16 atoms, 32 k-points, with a search for the band edges over many further k-points): 68 s on 16 vCPUs (AMD EPYC)."]}}